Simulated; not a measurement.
{"formula": "InCrTeO6", "space_group": "P-31c", "property": "infrared spectrum", "method": {"name": "r²SCAN+U (U = 1 eV on Cr), from the harmonic vibrations at Γ and the Born charges, with those charges from Berry phases, and with the electronic permittivity in HSE06", "program": "dft", "known_error": "In our tests of r²SCAN on 200 measured infrared and Raman lines of 41 crystals, half of the frequencies were within 1.6% and nine in ten within 7%, soft ones worst, but no intensity was compared with a measurement; none of those tests was on a magnet."}, "notes": ["By symmetry, the optical modes are 3A1g + 8Eg, seen in Raman spectra alone; 5A2u + 9Eu, seen in infrared spectra alone; and 4A1u + 5A2g, seen in neither.", "Only a few kinds of bond are examined in naming a mode's motion, so it may also stretch others.", "The magnetic order has less symmetry than the atoms, and the modes are averaged over its domains, so any splitting that it causes is left out.", "The lines are at their harmonic, transverse frequencies. Stability away from Γ wasn't calculated. Intensities are areas, averaged over directions and for a mole of the formula as it's written. A relative one has the largest as 100, and is null where symmetry forbids the line. Brackets give the direction of the field that is absorbed. Only the main shares of the kinetic energy are given.", "The values leave out spin–orbit coupling.", "The remaining notes are on the crystal's structure and ground state.", "In our tests on oxides, the gap in r²SCAN with a U missed measured ones by 0.5 eV on average, and was about as often too wide as too narrow.", "r²SCAN+U can choose the wrong magnetic order, or give one to a crystal that really has none."], "caution": "Some of these results are doubtful; see the notes after them.", "structure": {"cell": {"a": 5.097, "c": 9.161}, "sites": [["In", "2b", 0, 0, 0], ["Cr", "2c", "1/3", "2/3", 0.25], ["Te", "2d", "2/3", "1/3", 0.25], ["O", "12i", 0.0077, 0.3594, 0.6351]], "relaxed_in": "r²SCAN+U (U = 1 eV on Cr)", "starting_structure": "a calculated one from the Open Quantum Materials Database"}, "values": {"infrared_active_lines": 14, "strongest_line_cm-1": 499, "its_intensity_km_per_mol": 2130, "total_intensity_km_per_mol": 6239, "highest_polar_longitudinal_frequency_cm-1": 749, "lines": [{"frequency_cm-1": 111, "symmetry": "Eg", "relative_intensity": null, "raman_active": true, "kinetic_energy": "Te 49%, O 31%, Cr 20%"}, {"frequency_cm-1": 143, "symmetry": "Eu (⊥ c)", "relative_intensity": 0, "raman_active": false, "kinetic_energy": "In 95%"}, {"frequency_cm-1": 158, "symmetry": "A2u (∥ c)", "relative_intensity": 11, "raman_active": false, "kinetic_energy": "In 57%, O 36%"}, {"frequency_cm-1": 159, "symmetry": "A2g", "relative_intensity": null, "raman_active": false, "kinetic_energy": "Te 68%, O 27%"}, {"frequency_cm-1": 187, "symmetry": "Eu (⊥ c)", "relative_intensity": 10, "raman_active": false, "kinetic_energy": "In 70%, Te 15%"}, {"frequency_cm-1": 199, "symmetry": "A1u", "relative_intensity": null, "raman_active": false, "kinetic_energy": "In 98%"}, {"frequency_cm-1": 206, "symmetry": "A2g", "relative_intensity": null, "raman_active": false, "kinetic_energy": "Cr 71%, O 16%"}, {"frequency_cm-1": 213, "symmetry": "A2u (∥ c)", "relative_intensity": 0, "raman_active": false, "kinetic_energy": "Cr 50%, Te 41%"}, {"frequency_cm-1": 235, "symmetry": "Eu (⊥ c)", "relative_intensity": 0, "raman_active": false, "kinetic_energy": "O 94%"}, {"frequency_cm-1": 282, "symmetry": "Eg", "relative_intensity": null, "raman_active": true, "kinetic_energy": "O 90%"}, {"frequency_cm-1": 317, "symmetry": "A2u (∥ c)", "relative_intensity": 0, "raman_active": false, "kinetic_energy": "O 68%"}, {"frequency_cm-1": 337, "symmetry": "A2g", "relative_intensity": null, "raman_active": false, "kinetic_energy": "O 90%"}, {"frequency_cm-1": 339, "symmetry": "Eu (⊥ c)", "relative_intensity": 30, "raman_active": false, "kinetic_energy": "O 81%, Te 18%"}, {"frequency_cm-1": 361, "symmetry": "Eg", "relative_intensity": null, "raman_active": true, "kinetic_energy": "O 71%, Te 26%"}, {"frequency_cm-1": 377, "symmetry": "A1u", "relative_intensity": null, "raman_active": false, "kinetic_energy": "O 100%"}, {"frequency_cm-1": 380, "symmetry": "Eu (⊥ c)", "relative_intensity": 0, "raman_active": false, "kinetic_energy": "Cr 58%, Te 22%, O 18%"}, {"frequency_cm-1": 390, "symmetry": "Eg", "relative_intensity": null, "raman_active": true, "kinetic_energy": "Cr 54%, O 34%"}, {"frequency_cm-1": 407, "symmetry": "A1g", "relative_intensity": null, "raman_active": true, "kinetic_energy": "O 100%"}, {"frequency_cm-1": 499, "symmetry": "Eu (⊥ c)", "relative_intensity": 100, "raman_active": false, "kinetic_energy": "O 84%", "motion": "stretches Cr–O"}, {"frequency_cm-1": 500, "symmetry": "Eg", "relative_intensity": null, "raman_active": true, "kinetic_energy": "O 91%", "motion": "stretches Cr–O"}, {"frequency_cm-1": 526, "symmetry": "Eu (⊥ c)", "relative_intensity": 49, "raman_active": false, "kinetic_energy": "O 92%", "motion": "stretches Cr–O"}, {"frequency_cm-1": 529, "symmetry": "Eg", "relative_intensity": null, "raman_active": true, "kinetic_energy": "O 91%", "motion": "stretches Cr–O"}, {"frequency_cm-1": 541, "symmetry": "A2u (∥ c)", "relative_intensity": 21, "raman_active": false, "kinetic_energy": "O 78%, Cr 21%", "motion": "stretches Cr–O"}, {"frequency_cm-1": 547, "symmetry": "A2g", "relative_intensity": null, "raman_active": false, "kinetic_energy": "O 87%", "motion": "stretches Cr–O"}, {"frequency_cm-1": 586, "symmetry": "A1g", "relative_intensity": null, "raman_active": true, "kinetic_energy": "O 100%", "motion": "stretches Cr–O"}, {"frequency_cm-1": 588, "symmetry": "Eg", "relative_intensity": null, "raman_active": true, "kinetic_energy": "O 97%", "motion": "stretches Te–O"}, {"frequency_cm-1": 599, "symmetry": "A1u", "relative_intensity": null, "raman_active": false, "kinetic_energy": "O 99%", "motion": "stretches Cr–O"}, {"frequency_cm-1": 617, "symmetry": "Eu (⊥ c)", "relative_intensity": 13, "raman_active": false, "kinetic_energy": "O 99%", "motion": "stretches Te–O"}, {"frequency_cm-1": 623, "symmetry": "A2u (∥ c)", "relative_intensity": 41, "raman_active": false, "kinetic_energy": "O 85%", "motion": "stretches Te–O"}, {"frequency_cm-1": 664, "symmetry": "Eg", "relative_intensity": null, "raman_active": true, "kinetic_energy": "O 94%", "motion": "stretches Te–O"}, {"frequency_cm-1": 690, "symmetry": "Eu (⊥ c)", "relative_intensity": 15, "raman_active": false, "kinetic_energy": "O 95%", "motion": "stretches Te–O"}, {"frequency_cm-1": 711, "symmetry": "A1u", "relative_intensity": null, "raman_active": false, "kinetic_energy": "O 98%", "motion": "stretches Te–O"}, {"frequency_cm-1": 716, "symmetry": "A1g", "relative_intensity": null, "raman_active": true, "kinetic_energy": "O 100%", "motion": "stretches Te–O"}, {"frequency_cm-1": 741, "symmetry": "A2g", "relative_intensity": null, "raman_active": false, "kinetic_energy": "O 81%", "motion": "stretches Te–O"}]}, "ground_state": {"method": "r²SCAN+U", "program": "dft", "energy_above_hull_meV_per_atom": 13, "magnetic_order": "antiferromagnetic"}, "notes_on_the_results": {"notes": ["Those differ slightly, which adds to the error of any difference between the runs, and can by itself fail a check.", "The field's k-mesh was a little too coarse. So HSE06's response is corrected by half of the change that PBEsol+U shows from that mesh to a converged one, since HSE06's electronic permittivity changed by about that share in our tests. Uncorrected, the mean electronic permittivity is 4.10. In our tests HSE06's electronic permittivity was 5% below the measured one in MnO, and 7 to 25% below PBEsol+U's in four oxides.", "The Born charges, as means over directions and each element's atoms, are 3.88 for In, 2.96 for Cr, 5.05 for Te and −1.98 for O. A line's dipole needn't follow from the mean Born charges, since their principal values run from 1.99 to 3.45 for Cr and from −2.47 to −1.10 for O."]}, "run_times": {"this_property": ["r²SCAN+U finite-difference Γ-point phonons with their ground state (36 atoms, 45 k-points, spin-polarised): 12 min on 16 vCPUs (AMD EPYC).", "r²SCAN+U single point with Berry-phase polarisation, 28 runs (36 atoms, 96 k-points, spin-polarised): 26 s to 1.9 min each on 16 vCPUs, summing to 37 min.", "HSE06 single point (36 atoms, 12 k-points, spin-polarised): 47 s on 16 vCPUs (AMD EPYC).", "HSE06 DFPT permittivity and Born charges with their ground state (36 atoms, 12 k-points, spin-polarised): 46 min on 32 vCPUs (AMD EPYC).", "PBEsol+U single point (36 atoms, 24 k-points, spin-polarised): 23 s on 4 vCPUs (AMD EPYC).", "PBEsol+U single point (36 atoms, 90 k-points, spin-polarised): 22 s on 16 vCPUs (AMD EPYC).", "PBEsol+U single point with band energies, 2 runs (36 atoms, 90 k-points, spin-polarised): 19 s (bands at 10 k-points) and 36 s (bands at 47 k-points) on 16 vCPUs (AMD EPYC).", "PBEsol+U DFPT permittivity and Born charges with their ground state (36 atoms, 12 k-points, spin-polarised): 3.0 min on 16 vCPUs (AMD EPYC).", "PBEsol+U DFPT permittivity and Born charges with their ground state (36 atoms, 45 k-points, further k-points of its own for the field's response, spin-polarised): 1.8 min on 16 vCPUs (AMD EPYC).", "Together these used 39 vCPU-hours."]}}